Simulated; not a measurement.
{"formula": "C13H17FO3S", "space_group": "P2_1", "property": "band gap", "method": {"name": "HSE06, without phonons or spin–orbit coupling, but for the values that name the coupling", "program": "dft", "known_error": "In our tests on crystals of molecules or rare-gas atoms, HSE06's gap was 2 to 4.6 eV narrower than our G₀W₀'s and 3.8 narrower than one measured band gap, though 0.3 above one edge of absorption."}, "notes": ["HSE06's band edges were sought on its k-mesh, at points where the ground state's bands lie at or near their edges, and where its own levels pointed to a narrower gap. So a place that symmetry doesn't fix is usually taken from those bands, and is only rough.", "Coordinates of k are in the reciprocal axes of the conventional cell."], "caution": "The crystal's structure or ground state is in some doubt; see the notes after the results.", "values": {"band_gap_eV": 5.08, "gap_type": "indirect", "valence_top_at": "Γ", "conduction_bottom_at": "near k = (0.43, 0.43, −0.42)", "least_direct_gap_eV": 5.2, "least_direct_gap_at": "near k = (0.33, 0.4, −0.5)", "band_gap_with_spin_orbit_eV": 5.08}, "structure": {"cell": {"a": 7.265, "b": 5.579, "c": 15.814, "beta": 102.31}, "sites": [["C", "2a", 0.0917, -0.026, 0.0935], ["C", "2a", 0.1594, 0.0118, 0.1907], ["C", "2a", 0.1716, 0.7083, 0.5574], ["C", "2a", 0.2047, 0.7937, 0.4057], ["C", "2a", 0.1893, 0.7706, 0.6436], ["C", "2a", 0.2521, 0.2545, 0.2088], ["C", "2a", 0.2344, 0.8603, 0.4993], ["C", "2a", 0.255, 0, 0.0474], ["C", "2a", 0.2724, 0.9889, 0.6721], ["C", "2a", 0.3186, 0.0778, 0.5299], ["C", "2a", 0.3384, 0.1428, 0.6161], ["C", "2a", 0.3513, 0.2434, 0.0669], ["C", "2a", 0.4141, 0.2812, 0.1638], ["H", "2a", 0.0187, 0.6054, 0.9316], ["H", "2a", 0.0268, 0.7967, 0.0819], ["H", "2a", 0.0418, 0.9996, 0.2233], ["H", "2a", 0.0541, 0.7939, 0.3759], ["H", "2a", 0.1065, 0.5394, 0.534], ["H", "2a", 0.1501, 0.3993, 0.1898], ["H", "2a", 0.1408, 0.6524, 0.6886], ["H", "2a", 0.2625, 0.8732, 0.2173], ["H", "2a", 0.2074, -0.0211, 0.9775], ["H", "2a", 0.2557, 0.6131, 0.397], ["H", "2a", 0.2737, 0.9202, 0.3703], ["H", "2a", 0.2536, 0.3877, 0.0403], ["H", "2a", 0.3678, 0.1978, 0.4853], ["H", "2a", 0.3578, 0.8579, 0.0697], ["H", "2a", 0.403, 0.3119, 0.6396], ["H", "2a", 0.4741, 0.2587, 0.0376], ["H", "2a", 0.5272, 0.1569, 0.1916], ["O", "2a", 0.1885, 0.9109, 0.8216], ["O", "2a", 0.2773, 0.3247, 0.7875], ["O", "2a", 0.4842, 0.5284, 0.1787], ["S", "2a", 0.2992, 0.0701, 0.7812], ["F", "2a", 0.322, 0.28, 0.2989]], "relaxed_in": "r²SCAN+rVV10", "starting_structure": "a measured one from the Crystallography Open Database"}, "ground_state": {"method": "r²SCAN+rVV10", "program": "dft", "energy_above_hull_meV_per_atom": 165, "band_gap_eV": 4.28, "magnetic_order": "none"}, "notes_on_the_results": {"notes": ["Spin–orbit coupling doesn't change the gap in r²SCAN on this structure, and so is taken not to change HSE06's.", "The remaining notes are on the crystal's structure and ground state.", "The crystal's relaxation moved far from the starting structure.", "Its volume ends 8% smaller than in the measured structure from which it began. The calculation leaves out thermal and zero-point expansion."]}, "run_times": {"this_property": ["HSE06 single point with band energies (70 atoms, 8 k-points, bands at 6 k-points): 3.4 min on 16 vCPUs (Intel Xeon).", "r²SCAN single point, 2 runs (70 atoms): 9 s (18 k-points) and 16 s (72 k-points) on 16 vCPUs (AMD EPYC).", "r²SCAN single point with band energies, 2 runs (70 atoms, 18 k-points): 21 s (bands at 35 k-points) and 28 s (bands at 58 k-points) on 16 vCPUs (AMD EPYC).", "r²SCAN+SOC single point with band energies (70 atoms, 18 k-points, with a search for the band edges over many further k-points): 6.0 min on 16 vCPUs (Intel Xeon).", "Together these used 2.9 vCPU-hours.", "Of these, the runs added for a study of the band edges with spin–orbit coupling (methods run: r²SCAN, r²SCAN+SOC) used 1.9 vCPU-hours.", "A calculation may also rest on runs that weren't added for it."]}}